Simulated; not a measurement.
{"material": "amorphous SiO₂/largely crystalline HfO₂ with an oxide layer of 50% Rb and 50% Ta", "family": "dipole layers between amorphous silica and largely crystalline hafnia", "design": {"dopant": "Rb", "codopant": "Ta", "share": 50}, "added_cations_1e14_per_cm2": {"Rb": 3.63, "Ta": 3.63}, "method": "Learned potentials made this structure. NEP89 quenched the two films, and PET-MAD relaxed them, and then, with every mass set to 25 u, melted the middle of the stack at 5000 K, held it at 3200 K for 4.5 ps, cooled it to 1400 K in 9 ps and then to 100 K, and relaxed it. r²SCAN at 500 eV (PAW, Γ point, dipole correction) then relaxed it for up to 12 steps, towards 0.12 eV/Å. Atoms tagged 0 stayed where the potentials put them, and those tagged 2 moved as one body. The undoped stacks' and crystalline oxides' values were calculated beforehand in the DFT code, with the same PAW files. A threshold shift is the vacuum step of a blank, which is the same stack with a layer of HfO₂, less this stack's.", "check_against_measurements": "This method missed its check: for six elements, differences between mean shifts were 0.32 V off, where 0.25 was allowed and predicting no change gives 0.44. That supports a large change's direction, and not its size. The other quantities are unchecked. No measured shift was compared for Rb.", "limits": "There is no silicon channel, gate metal or fixed charge, and the layer was put at the interface by hand. The potentials have no explicit long-range electrostatics. PET-MAD's energies favour large dipoles more than r²SCAN's do, so it probably exaggerates differences between layers. The slab's free faces can set its gap. The melt's height is fixed by an assumed volume for each oxide, which the added thickness mostly repeats.", "note": "This is one small glass. Its step scatters from glass to glass by 0.6 to 1.2 V, depending on the layer, so only the mean of many is a prediction. A state's shares are as the DFT code divides it among the atoms, and another division would give other shares.", "zero_of_the_shifts": "The blank only adds HfO₂ to HfO₂, which should shift nothing, yet its vacuum step lies 0.26 ± 0.05 V from that of the stack with no layer, for an unknown cause. So the zero of these shifts is unsure by about that much, and those from the blank were mostly more negative than the measured ones.", "threshold_shift_of_all_cells_V": {"mean": -1.18, "standard_error": 0.084, "cells": 128, "mean_from_the_stack_with_no_layer": -0.916}, "r2SCAN": {"vacuum_step_hafnia_less_silica_eV": -0.829, "slab_gap_eV": 3.805, "highest_filled_state_shares": {"O": 0.94, "Si": 0.05, "Hf": 0.0, "Rb": 0.0, "Ta": 0.0}, "lowest_empty_state_shares": {"O": 0.41, "Si": 0.0, "Hf": 0.11, "Rb": 0.01, "Ta": 0.47}, "threshold_shift_V": -0.798, "largest_force_left_eV_per_angstrom": 0.066, "dopants": {"Rb": {"effective_coordination_number": 5.69, "oxygen_bond_angstrom": 2.996, "share_of_its_oxygens_on_Si": 0.43, "share_of_its_oxygens_on_Hf": 0.48}, "Ta": {"effective_coordination_number": 5.33, "oxygen_bond_angstrom": 1.987, "share_of_its_oxygens_on_Si": 0.14, "share_of_its_oxygens_on_Hf": 0.76}}, "Si_O_Si_bridges": 46, "oxygens_on_one_Si": 4, "O_O_bonds": 0}, "structure_from_the_learned_potentials": {"cell_angstrom": [10.5, 10.5, 30.0], "elements": "O O O Si O Si Si Si O O O O O O Si O Si Si O O O O O O Si O Si O O Si Si Si O Si O O O Si Si O O O O O O O O Si O O O Si O Si O O O O O O Si O Si O Si O Si O Si O Si O O O O O O O Hf O O O O O O Hf Hf Hf O Hf O Hf O O Hf O O O O O O O O O O Hf O O Hf O O O O Hf O Hf Hf O O O O Hf O Hf O O Hf O O O Hf Hf O O Hf Hf Hf Hf O Hf Hf O O Hf Rb O O O Rb Ta O Ta O O O O Rb Ta O Rb Ta O O O", "tags": "10100011111111100111100011000101010111110011101110101110000000100111000011211211212212221111122212121121122211221111222221211221111121222221222111111111111111111111", "positions_angstrom": [[5.53, 7.865, 11.723], [4.009, 0.845, 5.956], [1.889, 1.688, 12.307], [4.506, 9.771, 6.071], [3.148, 3.468, 6.424], [2.521, 4.906, 7.02], [3.369, 4.956, 9.965], [9.278, 2.946, 9.464], [4.402, 0.11, 12.394], [9.863, 5.811, 11.089], [9.836, 2.551, 12.667], [9.937, 9.385, 12.336], [2.004, 5.685, 10.46], [8.27, 7.519, 12.419], [7.851, 1.818, 14.708], [4.399, 2.02, 8.316], [7.486, 9.611, 6.263], [4.184, 1.991, 9.908], [6.632, 1.92, 15.772], [3.127, 0.773, 10.264], [7.232, 10.135, 11.996], [7.993, 0.663, 6.121], [10.472, 0.589, 6.506], [8.596, 8.468, 5.848], [5.761, 0.108, 11.346], [7.203, 6.04, 10.57], [9.773, 7.464, 6.404], [3.448, 8.718, 5.36], [9.188, 4.302, 8.534], [2.844, 0.404, 11.808], [3.411, 1.947, 7.019], [8.346, 6.056, 11.68], [0.634, 7.739, 5.515], [0.73, 2.783, 11.853], [2.069, 1.305, 7.677], [2.067, 9.542, 12.209], [1.096, 7.071, 12.609], [8.432, 9.01, 11.733], [0.9, 5.738, 11.621], [8.193, 2.999, 10.682], [2.666, 6.396, 6.312], [0.243, 10.16, 8.902], [8.724, 8.844, 10.115], [3.441, 3.37, 10.371], [1.171, 4.292, 12.367], [9.349, 5.873, 6.332], [5.692, 9.902, 9.922], [0.798, 8.568, 11.937], [0.716, 8.155, 10.373], [8.902, 1.745, 8.4], [5.524, 1.696, 10.823], [9.834, 4.478, 7.045], [4.651, 5.608, 10.639], [8.371, 3.187, 12.29], [0.245, 2.776, 10.262], [1.863, 9.152, 7.2], [10.144, 7.732, 7.981], [6.03, 9.548, 5.49], [9.42, 3.087, 6.24], [0.948, 4.583, 7.194], [9.185, 1.55, 6.8], [3.348, 5.159, 8.377], [5.735, 6.837, 10.56], [7.209, 9.273, 7.826], [2.166, 7.961, 6.086], [7.338, 2.367, 13.247], [10.14, 8.704, 9.287], [8.168, 4.762, 12.68], [1.078, 0.036, 7.562], [4.611, 9.432, 7.669], [5.838, 8.989, 8.624], [5.655, 7.423, 9.012], [3.067, 0.709, 20.568], [0.559, 5.943, 19.017], [1.642, 4.258, 24.587], [5.713, 4.123, 20.694], [0.488, 7.724, 20.975], [4.081, 0.749, 24.637], [9.662, 0.546, 19.342], [5.557, 6.288, 19.002], [1.677, 2.511, 22.631], [1.101, 3.139, 18.779], [1.641, 0.758, 24.584], [6.894, 7.752, 24.588], [0.508, 0.969, 20.86], [5.518, 4.252, 23.114], [0.27, 4.255, 23.112], [8.187, 6.001, 24.212], [8.202, 4.238, 20.78], [7.17, 2.41, 20.541], [5.581, 9.343, 18.937], [2.013, 6.089, 20.46], [3.18, 6.154, 18.584], [4.084, 4.251, 24.638], [5.518, 0.75, 23.115], [9.331, 0.754, 24.64], [3.621, 2.561, 19.081], [1.679, 9.503, 22.63], [8.549, 9.214, 19.306], [9.334, 4.253, 24.638], [3.14, 9.469, 18.683], [8.525, 6.327, 19.436], [9.65, 2.506, 22.822], [8.919, 2.786, 15.512], [10.466, 8.029, 17.227], [8.185, 9.501, 24.213], [9.655, 9.506, 22.824], [4.402, 2.501, 22.824], [6.897, 9.574, 20.483], [0.542, 4.193, 21.023], [6.928, 6.004, 22.629], [9.653, 6.003, 22.818], [3.113, 7.758, 20.687], [4.419, 4.526, 18.789], [6.252, 7.755, 21.07], [9.683, 4.417, 19.398], [8.184, 2.503, 24.215], [4.403, 9.5, 22.822], [6.93, 9.497, 22.631], [6.893, 4.255, 24.585], [1.643, 7.752, 24.581], [4.472, 0.641, 19.018], [1.679, 6.0, 22.626], [9.969, 7.694, 19.135], [5.38, 7.722, 16.701], [4.404, 6.001, 22.822], [0.267, 0.756, 23.114], [5.68, 0.744, 20.947], [0.788, 0.884, 17.685], [3.11, 4.427, 20.567], [2.08, 9.436, 20.579], [2.038, 2.638, 20.553], [9.335, 7.751, 24.634], [8.247, 0.672, 20.833], [0.27, 7.752, 23.11], [5.522, 7.75, 23.115], [2.934, 6.0, 24.21], [2.933, 2.502, 24.213], [4.083, 7.75, 24.638], [6.866, 5.882, 20.48], [2.935, 9.499, 24.212], [6.927, 2.501, 22.632], [6.89, 0.752, 24.585], [1.496, 9.334, 17.181], [1.056, 5.674, 16.151], [8.815, 4.252, 17.561], [2.85, 7.997, 16.712], [0.723, 10.154, 15.455], [4.457, 2.984, 14.356], [7.589, 2.793, 17.383], [8.854, 0.886, 17.321], [10.238, 1.172, 15.961], [6.142, 3.929, 17.697], [8.767, 0.487, 14.671], [3.323, 3.964, 16.963], [1.16, 2.53, 15.771], [4.185, 8.125, 14.088], [2.295, 2.45, 17.342], [0.638, 9.458, 19.16], [7.828, 8.787, 16.246], [4.323, 7.783, 18.122], [3.488, 0.997, 17.117], [6.416, 1.663, 18.722], [8.799, 2.467, 19.193]]}, "structure_after_r2SCAN": {"cell_angstrom": [10.5, 10.5, 30.0], "elements": "O O O Si O Si Si Si O O O O O O Si O Si Si O O O O O O Si O Si O O Si Si Si O Si O O O Si Si O O O O O O O O Si O O O Si O Si O O O O O O Si O Si O Si O Si O Si O Si O O O O O O O Hf O O O O O O Hf Hf Hf O Hf O Hf O O Hf O O O O O O O O O O Hf O O Hf O O O O Hf O Hf Hf O O O O Hf O Hf O O Hf O O O Hf Hf O O Hf Hf Hf Hf O Hf Hf O O Hf Rb O O O Rb Ta O Ta O O O O Rb Ta O Rb Ta O O O", "tags": "10100011111111100111100011000101010111110011101110101110000000100111000011211211212212221111122212121121122211221111222221211221111121222221222111111111111111111111", "positions_angstrom": [[5.555, 7.826, 11.71], [4.009, 0.845, 5.956], [1.869, 1.661, 12.281], [4.506, 9.771, 6.071], [3.148, 3.468, 6.424], [2.521, 4.906, 7.02], [3.377, 4.942, 9.964], [9.277, 2.947, 9.457], [4.389, 0.088, 12.371], [9.861, 5.774, 11.082], [9.81, 2.519, 12.649], [9.934, 9.361, 12.289], [2.016, 5.662, 10.477], [8.268, 7.486, 12.406], [7.726, 1.51, 14.507], [4.399, 2.02, 8.316], [7.486, 9.611, 6.263], [4.173, 1.979, 9.905], [6.472, 1.501, 15.531], [3.117, 0.76, 10.245], [7.216, 10.105, 11.959], [7.993, 0.663, 6.121], [10.472, 0.589, 6.506], [8.596, 8.468, 5.848], [5.749, 0.1, 11.336], [7.218, 6.012, 10.542], [9.773, 7.464, 6.404], [3.448, 8.718, 5.36], [9.188, 4.302, 8.534], [2.834, 0.385, 11.788], [3.411, 1.947, 7.019], [8.346, 6.022, 11.669], [0.634, 7.739, 5.515], [0.709, 2.76, 11.847], [2.069, 1.305, 7.677], [2.064, 9.517, 12.168], [1.086, 7.049, 12.592], [8.423, 8.983, 11.722], [0.894, 5.709, 11.618], [8.183, 3.001, 10.655], [2.666, 6.396, 6.312], [0.243, 10.16, 8.902], [8.714, 8.819, 10.102], [3.431, 3.358, 10.365], [1.147, 4.266, 12.376], [9.349, 5.873, 6.332], [5.67, 9.896, 9.915], [0.792, 8.542, 11.917], [0.722, 8.134, 10.349], [8.902, 1.745, 8.4], [5.513, 1.684, 10.814], [9.834, 4.478, 7.045], [4.668, 5.582, 10.627], [8.347, 3.153, 12.264], [0.24, 2.773, 10.253], [1.863, 9.152, 7.2], [10.144, 7.732, 7.981], [6.03, 9.548, 5.49], [9.42, 3.087, 6.24], [0.948, 4.583, 7.194], [9.185, 1.55, 6.8], [3.348, 5.159, 8.377], [5.754, 6.805, 10.542], [7.209, 9.273, 7.826], [2.166, 7.961, 6.086], [7.284, 2.279, 13.128], [10.137, 8.701, 9.287], [8.158, 4.728, 12.673], [1.078, 0.036, 7.562], [4.611, 9.432, 7.669], [5.838, 8.989, 8.624], [5.655, 7.423, 9.012], [2.795, 0.246, 20.335], [0.268, 5.481, 18.791], [1.359, 3.794, 24.359], [5.426, 3.651, 20.453], [0.196, 7.271, 20.74], [3.798, 0.284, 24.409], [9.369, 0.073, 19.128], [5.267, 5.823, 18.786], [1.394, 2.047, 22.403], [0.84, 2.637, 18.556], [1.358, 0.293, 24.356], [6.611, 7.288, 24.36], [0.243, 0.462, 20.632], [5.236, 3.788, 22.886], [-0.012, 3.79, 22.884], [7.904, 5.537, 23.984], [7.909, 3.765, 20.578], [6.894, 1.948, 20.325], [5.274, 8.878, 18.737], [1.722, 5.649, 20.235], [2.886, 5.709, 18.384], [3.801, 3.786, 24.41], [5.236, 0.286, 22.887], [9.049, 0.289, 24.412], [3.36, 2.106, 18.88], [1.396, 9.038, 22.402], [8.247, 8.749, 19.087], [9.052, 3.788, 24.41], [2.836, 9.033, 18.405], [8.243, 5.869, 19.279], [9.367, 2.041, 22.594], [8.772, 2.394, 15.41], [10.118, 7.54, 16.981], [7.902, 9.036, 23.985], [9.372, 9.042, 22.596], [4.119, 2.036, 22.596], [6.608, 9.107, 20.265], [0.264, 3.724, 20.798], [6.646, 5.539, 22.401], [9.37, 5.539, 22.59], [2.819, 7.335, 20.434], [4.128, 4.083, 18.586], [5.958, 7.292, 20.843], [9.394, 3.965, 19.215], [7.901, 2.038, 23.987], [4.121, 9.035, 22.594], [6.647, 9.033, 22.403], [6.61, 3.79, 24.357], [1.36, 7.287, 24.353], [4.205, 0.184, 18.785], [1.397, 5.535, 22.398], [9.661, 7.223, 18.906], [5.092, 7.275, 16.501], [4.121, 5.536, 22.594], [-0.015, 0.292, 22.886], [5.41, 0.29, 20.715], [0.654, 0.396, 17.419], [2.821, 3.984, 20.344], [1.768, 9.006, 20.336], [1.772, 2.179, 20.33], [9.052, 7.286, 24.406], [7.976, 0.21, 20.612], [-0.012, 7.288, 22.882], [5.239, 7.286, 22.887], [2.652, 5.536, 23.982], [2.651, 2.038, 23.985], [3.801, 7.286, 24.41], [6.572, 5.418, 20.268], [2.652, 9.035, 23.984], [6.644, 2.037, 22.404], [6.608, 0.287, 24.357], [1.169, 8.81, 16.924], [0.624, 5.12, 15.904], [8.49, 3.86, 17.399], [2.539, 7.492, 16.488], [0.49, 9.666, 15.194], [4.399, 2.883, 14.367], [7.332, 2.359, 17.192], [8.689, 0.396, 17.101], [10.066, 0.721, 15.738], [5.846, 3.449, 17.448], [8.603, 0.164, 14.385], [3.039, 3.56, 16.772], [0.98, 2.064, 15.532], [3.993, 7.916, 13.953], [2.087, 1.988, 17.133], [0.328, 8.982, 18.902], [7.5, 8.45, 16.011], [4.012, 7.334, 17.904], [3.368, 0.619, 16.88], [6.182, 1.18, 18.49], [8.536, 2.008, 18.971]]}, "run_times": ["melt and quench of 2 cells with the learned potential PET-MAD, 64 runs (164 atoms): 2,657 to 6,683 s each on 4 vCPUs (AMD EPYC, Intel Xeon).", "r²SCAN relaxation, 128 runs (164 atoms): 102 to 1,099 s each on 16 vCPUs (AMD EPYC, Intel Xeon).", "HSE06 single point, 4 runs (164 atoms): 450 to 1,037 s each on 16 vCPUs (AMD EPYC, Intel Xeon)."]}